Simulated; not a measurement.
{"formula": "NiGe(BO3)2", "space_group": "R-3", "property": "phonon spectrum", "method": {"name": "harmonic phonons by finite displacements in r²SCAN+U", "program": "The DFT code for the forces and phonopy 4.13 for the interpolation, with our own scripts for the force constants and sums", "known_error": "In our tests of r²SCAN on magnetic insulators, mostly with a U, the highest optical frequency at Γ, without any longitudinal shift, was typically 1% from the measured one and at worst 35% (17 crystals), and the entropy, which lacks the spins' part, up to 22% too low (4)."}, "notes": ["The force constants are from frozen waves at 4 distinct wavevectors, on a superlattice that is at least 9 Å across.", "The LO–TO splitting is from Born charges and ε∞ found by perturbation theory with PBEsol+U, on the crystal as relaxed in PBEsol+U, with a U of 6.2 eV on Ni, so the longitudinal modes and the highest frequency are less sure than the rest.", "The optical frequencies at Γ are without the shift of the longitudinal modes.", "On a superlattice under 10 Å across the displacements may be off by 5% or more, since it has few of the long waves on which they rest.", "The sums over the modes are given whether or not the crystal survives to each temperature, and leave out anharmonicity, thermal expansion and the spins' part.", "An instability between the calculated wavevectors could be missed, as could a weak one to a uniform strain.", "The Debye temperature is that of a Debye spectrum with the same mean frequency, and can lie far from the usual one, which rests on the sound waves.", "The dispersion's lines are in the reciprocal axes of the conventional cell, and run from Γ up to the wave that doubles the primitive cell. A point with * is interpolated, which is least sure for the lowest branches, and can make a real mode imaginary. At ζ = 0 the longitudinal modes have their shift for that direction. On a superlattice under 10 Å across, a low mode with * can be off by half or more, as one was in our test of HfVGe.", "Wavevectors q are in the reciprocal axes of the conventional cell.", "The remaining notes are on the crystal's structure and ground state.", "In our tests on oxides of divalent Mn or Ni, the gap in r²SCAN with a U was mostly too narrow, by up to 1.8 eV.", "r²SCAN+U can choose the wrong magnetic order, or give one to a crystal that really has none."], "caution": "The crystal's structure or ground state is in some doubt; see the notes after the results.", "structure": {"cell": {"a": 4.568, "c": 14.249}, "sites": [["Ni", "3a", 0, 0, 0], ["Ge", "3b", 0, 0, 0.5], ["B", "6c", 0, 0, 0.2433], ["O", "18f", 0.0209, 0.3111, 0.2447]], "relaxed_in": "r²SCAN+U (U = 2.4 eV on Ni)", "starting_structure": "a calculated one from the Open Quantum Materials Database"}, "values": {"has_imaginary_modes": false, "highest_frequency_cm-1": 1407, "optical_frequencies_at_gamma_cm-1": [236, 237, 237, 296, 296, 298, 298, 343, 404, 406, 406, 430, 430, 454, 506, 675, 675, 702, 706, 706, 741, 954, 968, 1252, 1252, 1253, 1253], "highest_longitudinal_frequency_at_gamma_cm-1": 1407, "frequencies_at_zone_boundary_cm-1": {"q = (0, 0, 3/2)": [119, 119, 173, 173, 206, 228, 304, 304, 326, 326, 380, 385, 409, 409, 424, 424, 481, 486, 683, 683, 699, 699, 761, 795, 961, 964, 1246, 1246, 1260, 1260], "q = (0, 1/2, 1)": [163, 172, 196, 196, 232, 256, 292, 292, 335, 337, 360, 386, 396, 435, 456, 464, 465, 478, 644, 659, 688, 698, 722, 730, 958, 962, 1252, 1284, 1304, 1371], "q = (1/2, 0, 1/2)": [164, 188, 194, 197, 220, 253, 267, 302, 333, 350, 355, 384, 404, 421, 432, 456, 476, 477, 647, 657, 695, 703, 723, 726, 959, 960, 1257, 1286, 1326, 1367]}, "dispersion_cm-1": {"(ζ, 0, 0)": {"ζ = 0": [0, 0, 0, 236, 237, 239, 296, 296, 298, 312, 343, 404, 406, 430, 430, 454, 493, 506, 675, 675, 702, 706, 721, 741, 954, 968, 1252, 1253, 1253, 1407], "ζ = 3/4*": [130, 134, 184, 215, 218, 245, 275, 310, 324, 346, 360, 382, 411, 417, 439, 451, 469, 482, 657, 681, 686, 697, 737, 754, 956, 962, 1250, 1275, 1295, 1324], "ζ = 3/2": [163, 172, 196, 196, 232, 256, 292, 292, 335, 337, 360, 386, 396, 435, 456, 464, 465, 478, 644, 659, 688, 698, 722, 730, 958, 962, 1252, 1284, 1304, 1371]}, "(ζ, ζ, 0)": {"ζ = 0": [0, 0, 0, 236, 237, 239, 296, 296, 298, 312, 343, 404, 406, 430, 430, 454, 493, 506, 675, 675, 702, 706, 721, 741, 954, 968, 1252, 1253, 1253, 1407], "ζ = 1/3*": [175, 186, 189, 193, 255, 260, 270, 278, 343, 354, 370, 372, 402, 416, 421, 461, 473, 482, 659, 665, 684, 687, 723, 724, 960, 961, 1276, 1280, 1318, 1363], "ζ = 1/2": [163, 172, 196, 196, 232, 256, 292, 292, 335, 337, 360, 386, 396, 435, 456, 464, 465, 478, 644, 659, 688, 698, 722, 730, 958, 962, 1252, 1284, 1304, 1371]}, "(0, 0, ζ)": {"ζ = 0": [0, 0, 0, 237, 237, 277, 296, 296, 298, 298, 379, 404, 406, 406, 430, 430, 469, 506, 675, 675, 706, 706, 741, 799, 954, 971, 1252, 1252, 1253, 1253], "ζ = 3/4*": [71, 71, 123, 210, 210, 264, 295, 295, 318, 318, 379, 396, 406, 406, 428, 428, 472, 499, 679, 679, 703, 703, 751, 798, 956, 968, 1248, 1248, 1258, 1258], "ζ = 3/2": [119, 119, 173, 173, 206, 228, 304, 304, 326, 326, 380, 385, 409, 409, 424, 424, 481, 486, 683, 683, 699, 699, 761, 795, 961, 964, 1246, 1246, 1260, 1260]}}, "density_of_states": {"bin_width_cm-1": 100, "percent_of_modes": [1, 10, 14, 16, 19, 0, 12, 8, 0, 7, 0, 0, 8, 5, 0]}, "mean_frequency_cm-1": 570, "mean_frequency_by_element_cm-1": {"Ni": 217, "Ge": 284, "B": 909, "O": 564}, "debye_temperature_of_the_mean_frequency_K": 1094, "widest_gap_cm-1": 272, "branch_groups": [{"branches": 18, "range_cm-1": [0, 506], "kinetic_energy_percent": {"O": 58, "Ni": 17, "Ge": 16}}, {"branches": 6, "range_cm-1": [644, 799], "kinetic_energy_percent": {"O": 74, "B": 25}}, {"branches": 2, "range_cm-1": [954, 971], "kinetic_energy_percent": {"O": 99}}, {"branches": 4, "range_cm-1": [1243, 1407], "kinetic_energy_percent": {"B": 73, "O": 27}}], "zero_point_energy_meV_per_atom": 106.1, "vibrational_free_energy_meV_per_atom": {"50 K": 106, "100 K": 106, "200 K": 101, "298 K": 92, "600 K": 34, "1000 K": -92}, "vibrational_entropy_J_per_K_mol_atoms": {"50 K": 0.3, "100 K": 1.8, "200 K": 6.7, "298 K": 11.8, "600 K": 24.4, "1000 K": 35.7}, "isochoric_heat_capacity_J_per_K_mol_atoms": {"50 K": 0.8, "100 K": 4.1, "200 K": 10.6, "298 K": 14.8, "600 K": 20.8, "1000 K": 23.2}, "isochoric_specific_heat_at_298_K_J_per_g_K": 0.595, "mean_on_site_force_constant_N_per_m": {"Ni": 183, "Ge": 431, "B": 629, "O": 378}, "rms_displacement_along_one_axis_at_298_K_Å": {"Ni": 0.062, "Ge": 0.052, "B": 0.062, "O": 0.065}, "rms_displacement_along_one_axis_at_0_K_Å": {"Ni": 0.038, "Ge": 0.032, "B": 0.049, "O": 0.049}, "rms_displacement_by_axis_at_298_K_Å": {"Ni": {"c": 0.065, "perpendicular to c": 0.06}, "Ge": {"c": 0.056, "perpendicular to c": 0.05}, "B": {"c": 0.07, "perpendicular to c": 0.057}, "O": {"c": 0.074, "perpendicular to c": 0.06}}}, "ground_state": {"method": "r²SCAN+U", "program": "dft", "energy_above_hull_meV_per_atom": 0, "magnetic_order": "ferromagnetic", "kind_of_order_is_decided_in_this_method": false}, "notes_on_the_results": {"notes": ["The zone's boundary is listed only where a wave doubles the cell. The softest mode there has 48% of its kinetic energy on Ge and 42% on O, and moves the atoms mostly perpendicular to c. Ge moves furthest.", "The forces are those of its calculated ferromagnetic order at 0 K.", "The remaining notes are on the crystal's structure and ground state.", "The magnetic order is undecided, since the lowest states are too close to rank with confidence.", "The gap depends on the order: in r²SCAN+U and on the same k-points, another state, with opposed spins and no net moment, has a gap that is 0.15 eV wider."]}, "run_times": {"this_property": ["r²SCAN+U single point, 13 runs (10 atoms, 128 k-points, spin-polarised): 11 to 33 s each on 4 vCPUs (AMD EPYC), summing to 6.0 min.", "r²SCAN+U single point, 38 runs (20 atoms, 64 k-points, spin-polarised): 9 to 20 s each on 16 vCPUs (AMD EPYC), summing to 8.7 min.", "PBEsol+U single point, 2 runs (10 atoms, spin-polarised): 9 s (100 k-points) and 19 s (448 k-points) on 4 vCPUs (Intel Xeon).", "PBEsol+U relaxation (10 atoms, 100 k-points, spin-polarised, 6 steps): 7 s on 4 vCPUs (Intel Xeon 6975P-C).", "PBEsol+U single point with band energies, 3 runs (10 atoms, 448 k-points, spin-polarised): from 7 s (bands at 57 k-points) to 19 s (bands at 86 k-points) on 4 vCPUs, summing to 37 s.", "PBEsol+U DFPT permittivity and Born charges with their ground state (10 atoms, 100 k-points, 144-point k-mesh for the field's response in a reduced basis, 720-point k-mesh for the sum of the electric susceptibility, spin-polarised): 2.5 min on 4 vCPUs (Intel Xeon 6975P-C).", "phonopy, phonon spectrum and thermal properties from given force constants (10 atoms): 5 s on 4 vCPUs (Intel Xeon).", "phonopy, phonon density of states from given force constants (10 atoms): 3 s on 4 vCPUs (Intel Xeon).", "phonopy, phonon dispersion from given force constants (10 atoms): 2 s on 4 vCPUs (Intel Xeon).", "Together these used 3.0 vCPU-hours."]}}